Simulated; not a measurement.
{"material": "Pnma Ni₂Si(101) on Pnma CoB(110)", "family": "joints between two conductors", "design": {"substrate": "CoB", "film": "Ni2Si", "fit": 1}, "method": "One abrupt interface between two stoichiometric slabs in vacuum, at 0 K, with the film strained to the substrate. Indices are on the axes of each space group's standard setting. Each crystal was relaxed beforehand in r²SCAN+rVV10 in VASP. The learned potential PET-MAD ranked its faces and endings, and with D3 chose the arrangement, and but for magnetic metals and some other magnets set the film's thinning and inner displacements and each slab's far face, which DFT holds as they are. r²SCAN+rVV10 in our DFT code (PAW, 480 eV, dipole correction) relaxed up to 6 Å on each side of the interface, and the same atoms of each slab alone, for up to three pairs of endings. The values are those of the pair with the highest work of separation less the cost of its two cuts, which is the potential's less what the bare slabs gain in DFT.", "check_against_measurements": {"summary": "The works were compared with published values for 30 pairs. The 6 pairs of solid elements, whose values rest on estimated surface energies, were 0.27 J/m² off (root mean square), but the 24 of a metal on a carbide, nitride or boride, mostly measured as liquid drops and then raised by 28% (the median by which the solid metals' calculated surface energies exceed their liquids' measured surface tensions), were 1.3 J/m² too high on average, and their differences hardly beat predicting none (1.15 against 1.26 J/m²). The work functions of 41 faces, nearly all of elements, were 0.31 eV off, and 0.11 eV too low on average. Works between other compounds, and the distance, are unchecked. About a fifth of the library was added after this comparison: most of its magnets, ordered alloys and semimetals, every crystal of over 24 atoms, and those with Pr, Nd or a noble gas.", "properties": {"work of separation": {"bar": "missed, with an error in a change of 1.18 J/m², against a bar of 0.45 and 1.44 for predicting no change", "least_change_taken_as_resolved": "1.45 J/m²"}, "contact potential": {"bar": "missed, with an error in a change of 0.41 eV, against a bar of 0.30 and 0.82 for predicting no change", "least_change_taken_as_resolved": "0.45 eV"}}}, "warnings": ["Nothing tests how far the two crystals would react in time, or whether this interface could be grown. Other faces, endings or oxygen contents can give very different values."], "substrate": {"formula": "CoB", "space_group": "Pnma", "lattice_lengths_A": [5.106, 3.041, 3.88], "face": "(110)", "cells_in_the_ending": 1, "outer_planes_before_relaxing": "B, Co at 0.4 Å, Co at 0.8 Å, B₂ at 1.2 Å (the cut goes through a plane of B₂, and leaves it partly filled, with B)", "on_the_relaxed_bare_face": "each element's outermost atom lies at a depth of 0.0 Å for B and 0.3 Å for Co", "bare_work_function_eV": 5.31}, "film": {"formula": "Ni2Si", "space_group": "Pnma", "lattice_lengths_A": [4.913, 3.698, 6.996], "face": "(101)", "cells_in_the_ending": 1, "outer_planes_before_relaxing": "NiSi, Ni₂ at 0.5 Å, NiSi at 1.0 Å, NiSi at 2.1 Å", "on_the_relaxed_bare_face": "each element's outermost atom lies at a depth of 0.0 Å for Ni and 0.2 Å for Si", "note": "The lattice lengths are the unstrained crystal's, and the bare levels the strained film's.", "bare_work_function_eV": 4.81}, "fit": "2 cells of Ni₂Si(101) on 3 of CoB(110), with [010] along [001], in 69.2 Å² and 168 atoms; the film is strained by +4.9% and +4.3% in the plane and −5.2% along its normal", "values": {"work_of_separation_J_per_m2": 4.33, "shortest_distance_across_A": 1.9, "contact_potential_eV": -0.49}, "standard_errors": {"work_of_separation_J_per_m2": 0.08, "contact_potential_eV": 0.06, "shortest_distance_across_A": 0.02}, "definitions": {"work_of_separation_J_per_m2": "The energy to part the interface into two relaxed slabs, with the film still strained.", "shortest_distance_across_A": "The shortest distance between an atom of the substrate and one of the film.", "contact_potential_eV": "The film's work function less the substrate's, on the bare faces that join.", "standard_errors": "Rough allowances for tied endings, a field in a slab, charge in r²SCAN's bands or a semimetal's gap on the k-mesh. They aren't statistical, and leave out the method's own error."}, "search": ["the learned potential PET-MAD, with D3's dispersion, relaxed 96 placings of 6 pairs of endings, and has a work of separation of 4.55 J/m² for this one", "CoB ends, before relaxing and in one cell of its face, in B, Co at 0.4 Å, Co at 0.8 Å, B₂ at 1.2 Å (the cut goes through a plane of B₂, and leaves it partly filled, with B)", "Ni₂Si ends, before relaxing and in one cell of its face, in NiSi, Ni₂ at 0.5 Å, NiSi at 1.0 Å, NiSi at 2.1 Å"], "other_endings": ["in the same DFT with Ni₂Si ending in NiSi, Ni₂Si at 0.7 Å, Ni at 1.2 Å, NiSi at 2.2 Å, which ranks 0.05 J/m² behind: contact potential −0.37 eV and work of separation 4.34 J/m², with a bare work function of 4.93 eV for Ni₂Si and Ni–B nearest across (its joined cell's furthest atom, of Si, moved 1.10 Å)", "in the same DFT with CoB ending in Co, B₂ at 0.5 Å, Co at 0.9 Å, Co at 1.3 Å, which ranks 0.05 J/m² behind: contact potential −0.42 eV and work of separation 4.18 J/m², with a bare work function of 5.24 eV for CoB and Ni–B nearest across (its joined cell's furthest atom, of Ni, moved 1.26 Å; less sure, for a rearranged joined cell)", "another pair of endings ties with the first, in this ranking or in the potential's alone, so its values could have come first"], "bonding": "shortest distance across 1.90 Å (Ni–B, the film's atom first); contacts within 1.17 times their covalent radii and 0.7 Å of both atoms' shortest: Ni–B 17.3 per nm² at 1.90–2.29 Å, Si–B 2.9 per nm² at 2.04–2.19 Å, Si–Co 11.6 per nm² at 2.20–2.69 Å, Ni–Co 23.1 per nm² at 2.34–2.88 Å", "structure": {"cell_A": [[3.88, 0.0, 0.0], [0.0, 17.828, 0.0], [0.0, 0.0, 34.56]], "symbols": "B Co Co B B Co Co B B Co Co B B Co Co B B Co Co B B Co Co B B Co Co B B Co Co B B Co Co B B Co Co B B Co Co B B Co Co B B Co Co B B Co Co B B Co Co B B Co Co B B Co Co B B Co Co B B Co Co B B Co Co B B Co Co B B Co Co B B Co Co B B Co Co B Ni Si Ni Ni Ni Si Si Ni Ni Ni Si Ni Ni Si Ni Ni Ni Si Si Ni Ni Ni Si Ni Ni Si Ni Ni Ni Si Si Ni Ni Ni Si Ni Ni Si Ni Ni Ni Si Si Ni Ni Ni Si Ni Ni Si Ni Ni Ni Si Si Ni Ni Ni Si Ni Ni Si Ni Ni Ni Si Si Ni Ni Ni Si Ni", "substrate_atoms": 96, "positions_from_the_learned_potential_A": [[1.39, 6.05, 6.8], [3.39, 5.48, 7.13], [0.52, 1.76, 7.55], [2.45, 1.22, 7.65], [0.48, 3.75, 7.86], [2.43, 3.15, 8.3], [1.44, 5.45, 8.72], [3.38, 4.82, 9.0], [1.48, 1.55, 9.24], [3.38, 0.89, 9.64], [0.48, 3.27, 9.96], [2.42, 2.63, 10.33], [0.47, 5.27, 10.53], [2.42, 4.63, 10.92], [1.45, 1.05, 11.27], [3.39, 0.39, 11.65], [1.45, 3.08, 11.82], [3.39, 2.42, 12.22], [0.47, 4.77, 12.55], [2.4, 4.13, 12.92], [0.47, 0.85, 13.17], [2.41, 0.22, 13.54], [1.44, 2.56, 13.86], [3.38, 1.91, 14.29], [1.45, 4.62, 14.35], [3.38, 3.96, 14.72], [0.48, 0.39, 15.26], [2.42, 5.67, 15.5], [0.45, 2.38, 15.77], [2.41, 1.84, 16.11], [1.43, 4.16, 16.3], [3.4, 3.7, 16.67], [1.39, 11.99, 6.8], [3.39, 11.42, 7.13], [0.52, 7.7, 7.55], [2.45, 7.16, 7.65], [0.48, 9.7, 7.86], [2.43, 9.09, 8.3], [1.44, 11.39, 8.72], [3.38, 10.76, 9.0], [1.48, 7.49, 9.24], [3.38, 6.84, 9.64], [0.48, 9.21, 9.96], [2.42, 8.57, 10.33], [0.47, 11.21, 10.53], [2.42, 10.57, 10.92], [1.45, 6.99, 11.27], [3.39, 6.33, 11.65], [1.45, 9.02, 11.82], [3.4, 8.38, 12.18], [0.48, 10.73, 12.59], [2.42, 10.08, 12.96], [0.47, 6.8, 13.1], [2.41, 6.17, 13.45], [1.46, 8.52, 13.82], [3.4, 7.87, 14.19], [1.47, 10.51, 14.47], [3.42, 9.86, 14.82], [0.46, 6.27, 15.07], [2.44, 11.55, 15.6], [0.49, 8.23, 15.68], [2.39, 7.6, 15.95], [1.51, 9.94, 16.46], [3.43, 9.17, 16.84], [1.39, 0.1, 6.8], [3.39, 17.37, 7.13], [0.52, 13.64, 7.55], [2.45, 13.1, 7.65], [0.48, 15.64, 7.86], [2.43, 15.03, 8.3], [1.44, 17.33, 8.72], [3.38, 16.7, 9.0], [1.48, 13.44, 9.24], [3.38, 12.78, 9.64], [0.48, 15.15, 9.96], [2.42, 14.52, 10.33], [0.47, 17.16, 10.53], [2.42, 16.52, 10.92], [1.45, 12.94, 11.27], [3.39, 12.28, 11.65], [1.45, 14.96, 11.82], [3.4, 14.31, 12.21], [0.48, 16.67, 12.58], [2.41, 16.03, 12.97], [0.48, 12.73, 13.14], [2.41, 12.09, 13.54], [1.46, 14.46, 13.87], [3.41, 13.78, 14.25], [1.46, 16.53, 14.46], [3.4, 15.85, 14.79], [0.47, 12.16, 15.23], [2.39, 17.62, 15.72], [0.47, 14.15, 15.73], [2.41, 13.53, 16.06], [1.48, 15.8, 16.36], [3.32, 15.16, 16.71], [2.05, 5.44, 27.76], [0.11, 9.35, 27.43], [2.05, 10.6, 27.32], [0.11, 3.88, 27.43], [2.05, 8.02, 27.12], [0.11, 6.41, 27.06], [2.05, 3.73, 26.22], [0.11, 10.97, 25.77], [2.06, 6.14, 25.49], [0.11, 8.06, 25.41], [2.05, 9.48, 25.27], [0.11, 4.43, 24.97], [2.05, 11.53, 24.19], [0.11, 6.38, 23.83], [2.05, 7.78, 23.67], [0.11, 9.82, 23.64], [2.05, 5.04, 23.32], [0.11, 12.14, 23.03], [2.04, 9.86, 22.45], [0.16, 7.91, 22.07], [2.03, 12.11, 21.67], [0.16, 5.18, 21.69], [2.12, 6.57, 21.53], [0.08, 10.42, 21.21], [2.15, 8.63, 20.65], [0.06, 12.32, 19.87], [2.18, 4.88, 19.99], [0.32, 6.84, 19.85], [1.85, 10.88, 19.49], [0.27, 9.1, 19.31], [2.22, 6.12, 17.91], [0.24, 4.8, 18.36], [2.26, 8.46, 18.31], [3.6, 10.94, 17.77], [2.17, 3.42, 18.26], [0.33, 7.24, 17.45], [2.05, 14.36, 27.76], [0.11, 0.43, 27.43], [2.05, 1.68, 27.32], [0.11, 12.79, 27.43], [2.05, 16.94, 27.12], [0.11, 15.32, 27.06], [2.05, 12.65, 26.22], [0.11, 2.06, 25.77], [2.06, 15.05, 25.49], [0.11, 16.98, 25.41], [2.05, 0.57, 25.27], [0.11, 13.35, 24.97], [2.05, 2.62, 24.19], [0.11, 15.29, 23.83], [2.05, 16.7, 23.67], [0.11, 0.91, 23.64], [2.05, 13.96, 23.32], [0.11, 3.23, 23.03], [2.05, 0.74, 22.32], [0.03, 16.74, 21.99], [2.06, 3.1, 21.76], [0.08, 13.98, 21.59], [2.0, 15.31, 21.44], [0.12, 1.4, 21.27], [1.87, 17.27, 20.33], [0.17, 3.4, 20.21], [2.05, 13.64, 19.71], [3.84, 15.68, 19.73], [2.08, 1.82, 19.72], [3.79, 0.24, 19.3], [1.92, 15.64, 18.53], [0.33, 13.89, 17.93], [1.66, 0.27, 17.85], [0.25, 2.23, 17.95], [1.65, 12.07, 17.55], [3.53, 16.94, 17.33]], "relaxed_positions_A": [[1.39, 6.05, 6.8], [3.39, 5.48, 7.13], [0.52, 1.76, 7.55], [2.45, 1.22, 7.65], [0.48, 3.75, 7.86], [2.43, 3.15, 8.3], [1.44, 5.45, 8.72], [3.38, 4.82, 9.0], [1.48, 1.55, 9.24], [3.38, 0.89, 9.64], [0.48, 3.27, 9.96], [2.42, 2.63, 10.33], [0.47, 5.27, 10.53], [2.42, 4.63, 10.92], [1.45, 1.05, 11.27], [3.39, 0.39, 11.65], [1.45, 3.08, 11.82], [3.38, 2.43, 12.21], [0.48, 4.77, 12.56], [2.41, 4.14, 12.93], [0.47, 0.87, 13.17], [2.42, 0.25, 13.56], [1.42, 2.58, 13.9], [3.37, 1.93, 14.29], [1.43, 4.65, 14.37], [3.36, 4.0, 14.76], [0.46, 0.42, 15.29], [2.42, 5.72, 15.52], [0.44, 2.42, 15.78], [2.39, 1.88, 16.13], [1.43, 4.22, 16.37], [3.38, 3.73, 16.71], [1.39, 11.99, 6.8], [3.39, 11.42, 7.13], [0.52, 7.7, 7.55], [2.45, 7.16, 7.65], [0.48, 9.7, 7.86], [2.43, 9.09, 8.3], [1.44, 11.39, 8.72], [3.38, 10.76, 9.0], [1.48, 7.49, 9.24], [3.38, 6.84, 9.64], [0.48, 9.21, 9.96], [2.42, 8.57, 10.33], [0.47, 11.21, 10.53], [2.42, 10.57, 10.92], [1.45, 6.99, 11.27], [3.39, 6.33, 11.65], [1.45, 9.02, 11.82], [3.39, 8.39, 12.18], [0.5, 10.72, 12.6], [2.43, 10.09, 12.97], [0.48, 6.83, 13.1], [2.42, 6.2, 13.47], [1.44, 8.53, 13.86], [3.39, 7.9, 14.21], [1.47, 10.54, 14.48], [3.41, 9.91, 14.84], [0.46, 6.31, 15.11], [2.45, 11.58, 15.6], [0.5, 8.29, 15.7], [2.39, 7.65, 15.99], [1.53, 10.0, 16.51], [3.43, 9.23, 16.86], [1.39, 0.1, 6.8], [3.39, 17.37, 7.13], [0.52, 13.64, 7.55], [2.45, 13.1, 7.65], [0.48, 15.64, 7.86], [2.43, 15.03, 8.3], [1.44, 17.33, 8.72], [3.38, 16.7, 9.0], [1.48, 13.44, 9.24], [3.38, 12.78, 9.64], [0.48, 15.15, 9.96], [2.42, 14.52, 10.33], [0.47, 17.16, 10.53], [2.42, 16.52, 10.92], [1.45, 12.94, 11.27], [3.39, 12.28, 11.65], [1.45, 14.96, 11.82], [3.39, 14.33, 12.21], [0.49, 16.67, 12.61], [2.42, 16.04, 12.98], [0.49, 12.75, 13.14], [2.44, 12.12, 13.53], [1.46, 14.47, 13.89], [3.41, 13.8, 14.25], [1.46, 16.56, 14.47], [3.39, 15.87, 14.83], [0.49, 12.2, 15.24], [2.37, 17.64, 15.76], [0.49, 14.18, 15.75], [2.42, 13.57, 16.08], [1.48, 15.83, 16.41], [3.34, 15.18, 16.75], [2.05, 5.48, 27.85], [0.11, 9.38, 27.53], [2.05, 10.64, 27.42], [0.12, 3.92, 27.52], [2.05, 8.06, 27.21], [0.12, 6.44, 27.16], [2.06, 3.77, 26.32], [0.11, 11.01, 25.87], [2.06, 6.18, 25.59], [0.12, 8.1, 25.51], [2.06, 9.52, 25.37], [0.12, 4.47, 25.07], [2.05, 11.57, 24.28], [0.12, 6.42, 23.93], [2.05, 7.82, 23.76], [0.11, 9.86, 23.74], [2.05, 5.08, 23.41], [0.11, 12.18, 23.12], [2.04, 9.87, 22.52], [0.17, 7.9, 22.15], [2.04, 12.11, 21.77], [0.16, 5.23, 21.77], [2.12, 6.58, 21.57], [0.08, 10.43, 21.29], [2.17, 8.63, 20.72], [0.05, 12.35, 20.0], [2.15, 4.83, 20.1], [0.38, 6.86, 19.88], [1.85, 10.93, 19.54], [0.27, 9.11, 19.4], [2.2, 6.17, 18.05], [0.2, 4.81, 18.44], [2.26, 8.51, 18.35], [3.64, 10.97, 17.89], [2.15, 3.43, 18.3], [0.32, 7.27, 17.48], [2.05, 14.4, 27.85], [0.11, 0.47, 27.53], [2.05, 1.72, 27.42], [0.12, 12.83, 27.52], [2.05, 16.98, 27.21], [0.12, 15.36, 27.16], [2.06, 12.69, 26.32], [0.11, 2.09, 25.87], [2.06, 15.09, 25.59], [0.12, 17.01, 25.51], [2.06, 0.61, 25.37], [0.12, 13.38, 25.07], [2.05, 2.65, 24.28], [0.12, 15.33, 23.93], [2.05, 16.74, 23.76], [0.11, 0.94, 23.74], [2.05, 14.0, 23.41], [0.11, 3.27, 23.12], [2.05, 0.71, 22.36], [0.05, 16.71, 22.07], [2.06, 3.06, 21.88], [0.08, 14.02, 21.67], [2.0, 15.31, 21.48], [0.12, 1.38, 21.32], [1.88, 17.3, 20.38], [0.16, 3.41, 20.31], [2.04, 13.64, 19.76], [3.84, 15.7, 19.76], [2.08, 1.86, 19.78], [3.81, 0.27, 19.35], [1.91, 15.65, 18.57], [0.28, 13.84, 18.0], [1.69, 0.32, 17.89], [0.23, 2.25, 17.99], [1.7, 12.1, 17.58], [3.56, 16.95, 17.39]], "largest_force_eV_per_A": 0.032}, "run_times": ["structure search with the learned potential PET-MAD and D3 (168 atoms): 799 s on 16 vCPUs (AMD EPYC).", "r²SCAN+rVV10 relaxation of a slab in our DFT code, 7 runs (72 to 168 atoms): 63 to 952 s each on 16 vCPUs (AMD EPYC, Intel Xeon).", "r²SCAN+rVV10 single point of a slab in our DFT code, 7 runs (72 to 168 atoms): 57 to 391 s each on 16 vCPUs (AMD EPYC)."]}